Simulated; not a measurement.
{"formula": "GdRh3B2", "space_group": "P6/mmm", "property": "magnetic moments under pressure", "method": {"name": "r²SCAN, from cells of slightly less and more volume with the shape and atoms relaxed, at 0 K", "program": "dft", "known_error": "In our tests of r²SCAN on three strongly magnetic metals, the net moment's fall with pressure was within 12% of the measured one in two of them, but three times too small in YFe₂, and in 29 crystals whose d ln m/d ln V was 1 or more, another meta-GGA found no magnetic order in half, and typically differed by a factor of two in the rest."}, "notes": ["The remaining notes are on the crystal's structure and ground state.", "r²SCAN can choose the wrong magnetic order in a metal."], "structure": {"cell": {"a": 5.461, "c": 3.055}, "sites": [["Gd", "1a", 0, 0, 0], ["Rh", "3g", 0.5, 0, 0.5], ["B", "2c", "1/3", "2/3", 0]], "relaxed_in": "r²SCAN", "starting_structure": "a measured one from the Crystallography Open Database"}, "values": {"log_moment_slope_with_log_volume": 0.04, "hydrostatic_bulk_modulus_GPa": 219}, "ground_state": {"method": "r²SCAN", "program": "dft", "energy_above_hull_meV_per_atom": 2, "magnetic_order": "ferromagnetic"}, "notes_on_the_results": {"notes": ["With 2% less and more volume (steps of 0.02 in ln V), and the shape and atoms relaxed, in the same magnetic order, the pressure changes by +4.59 and −4.19 GPa, which is a bulk modulus of 219 GPa. Each 1% of volume changes a by 0.26% and c by 0.48%.", "The integral of the spin density's size, which is 1.26 μB per atom, changes by −0.11% when squeezed and by +0.05% when stretched, so d ln m/d ln V is 0.04. The net moment changes by +0.003 and −0.007 μB per formula unit."]}, "run_times": {"this_property": ["r²SCAN relaxation in a fixed cell, 7 runs (6 atoms, 1,296 k-points, spin-polarised, 1 step): 8 to 11 s each on 16 vCPUs (AMD EPYC), summing to 66 s."]}}